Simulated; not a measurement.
{"formula": "La2MgSnO6", "space_group": "R-3", "property": "relaxed structure and formation energy", "method": {"name": "r²SCAN", "program": "dft", "known_error": "On oxides and halides in our tests, it missed measured formation enthalpies by 0.07 eV per atom and volumes by 1% on average. Its competing phases and elements may have used any of our builds. Put on one zero, their energies agreed within 0.13 meV per atom in nine of ten, but about one magnetic run in fifty ended in another state."}, "notes": ["A learned potential took the relaxation's first steps, and DFT finished it. No distortion of lower symmetry was looked for, except any that an order of spins or orbitals brings, so the crystal may be unstable against one.", "The values with spin–orbit coupling rest on a further run, with no atom moved. All the others leave it out.", "The hull is built from a list of measured and predicted phases of these elements, in the same method. Most of those were relaxed by a learned potential and then loosely by DFT, which in a few left the potential's cell as it was.", "Through its 9 O, La shares faces with 1 Mg and 1 Sn, edges with 6 La, 3 Mg and 3 Sn, and corners with 6 La. Through its 6 O, Mg shares faces with 2 La, edges with 6 La, and corners with 6 Sn. Through its 6 O, Sn shares faces with 2 La, edges with 6 La, and corners with 6 Mg.", "The relaxed crystal is itself among the listed phases, one from the Materials Project.", "The gap in r²SCAN is typically 20 to 30% too narrow, by our tests."], "structure": {"cell": {"a": 5.707, "c": 13.712}, "sites": [["La", "6c", 0, 0, 0.2501], ["Mg", "3a", 0, 0, 0], ["Sn", "3b", 0, 0, 0.5], ["O", "18f", 0.0026, 0.419, 0.2504]], "relaxed_in": "r²SCAN", "before_relaxation": {"source": "a calculated one from the Alexandria database", "space_group": "R-3", "cell": {"a": 5.763, "c": 13.839}, "sites": [["La", "6c", 0, 0, 0.2504], ["Mg", "3a", 0, 0, 0], ["Sn", "3b", 0, 0, 0.5], ["O", "18f", 0.0027, 0.4132, 0.2506]]}}, "values": {"formation_energy_eV_per_atom": -3.061, "energy_above_hull_meV_per_atom": 15, "cohesive_energy_eV_per_atom": 6.05, "band_gap_eV": 4.99, "gap_is_direct": false, "least_direct_gap_eV": 5.12, "density_g_per_cm3": 6.66, "volume_Å3_per_atom": 12.89, "magnetic_order": "none", "formation_energy_with_spin_orbit_eV_per_atom": -3.059, "band_gap_with_spin_orbit_eV": 4.99, "least_direct_gap_with_spin_orbit_eV": 5.11, "dimensions_of_bonding": 3, "is_polar": false, "nearest_neighbours_Å": {"Sn–O": 2.05, "Mg–O": 2.07, "La–O": 2.38}, "neighbours": {"La": "9 O (3 at 2.38, 3 at 2.84 and 3 at 2.87 Å) [3 more O at 3.32 Å]", "Mg": "6 O at 2.07 Å [MgO₆ octahedron]", "Sn": "6 O at 2.05 Å [SnO₆ octahedron]", "O": "1 Sn at 2.05 Å, 1 Mg at 2.07 Å and 3 La (1 at 2.38, 1 at 2.84 and 1 at 2.87 Å)"}, "shortest_distances_of_other_pairs_Å": {"La–Sn": 3.43, "La–Mg": 3.43}, "lowest_mixture_of_other_formulas": [{"formula": "La2Sn2O7", "space_group": "Fd-3m", "share_of_atoms": 0.55, "formation_energy_eV_per_atom": -2.813, "structure_is_from": "the Materials Project"}, {"formula": "La2O3", "space_group": "P-3m1", "share_of_atoms": 0.25, "formation_energy_eV_per_atom": -3.683, "structure_is_from": "the Materials Project"}, {"formula": "MgO", "space_group": "Fm-3m", "share_of_atoms": 0.2, "formation_energy_eV_per_atom": -2.973, "structure_is_from": "the Materials Project"}], "energy_above_that_mixture_meV_per_atom": 1}, "notes_on_the_results": {"notes": ["The formation energy is relative to double hcp La, hcp Mg, grey Sn and O₂ molecules.", "The crystal lies 15 meV per atom above another structure of this formula, one from the Materials Project in space group P2_1/c. That structure has a formation energy of −3.076 eV per atom and 13.0 Å³ per atom, and is listed with 20 atoms in its primitive cell. On its own mesh of k-points, that structure's gap is 4.8 eV in r²SCAN.", "No moments survive from a start with parallel spins.", "The band gap is indirect, from the zone-boundary point k = (0.5, 0, 0.5) to Γ. The least direct gap lies at Γ. Here k is in the reciprocal axes of the conventional cell."]}, "run_times": {"relaxation_and_ground_state": ["The learned potential PET-MAD, first guess at the structure, which DFT may not use (10 atoms): 15 s on 4 vCPUs (AMD EPYC).", "r²SCAN single point, 3 runs (10 atoms): from 4 s (4×4×4 k-mesh) to 10 s (7×7×7 k-mesh) on 4 vCPUs (AMD EPYC), summing to 21 s.", "r²SCAN relaxation (10 atoms, 4×4×4 k-mesh, 5 steps): 9 s on 4 vCPUs (AMD EPYC).", "r²SCAN single point with band energies, 2 runs (10 atoms, 4×4×4 k-mesh): 9 s (bands at 50 k-points) and 11 s (bands at 89 k-points) on 4 vCPUs (AMD EPYC).", "r²SCAN+SOC single point with band energies (10 atoms, 4×4×4 k-mesh, bands at 9 k-points): 14 s on 4 vCPUs (AMD EPYC).", "Together these used 5.3 vCPU-minutes."]}}